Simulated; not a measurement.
{"formula": "La2YGe2", "space_group": "C2/m", "property": "relaxed structure and formation energy", "method": {"name": "r²SCAN", "program": "dft", "known_error": "On alloys and other crystals with few anions or none in our tests, it missed measured formation enthalpies by 0.05 eV per atom and volumes by 1.5% on average. Its competing phases and elements may have used any of our builds. Put on one zero, their energies agreed within 0.13 meV per atom in nine of ten, but about one magnetic run in fifty ended in another state."}, "notes": ["A learned potential took the relaxation's first steps, and DFT finished it. No distortion of lower symmetry was looked for, except any that an order of spins or orbitals brings, so the crystal may be unstable against one.", "The hull is built from a list of measured and predicted phases of these elements, in the same method. Most of those were relaxed by a learned potential and then loosely by DFT, which in a few left the potential's cell as it was.", "In our tests the cohesive energies of 22 transition metals missed by 0.4 eV per atom on average, and a compound carries its elements' errors in proportion.", "The states at the Fermi level are averaged over about 0.1 eV.", "A label such as La1 counts that element's sites, in the structure's order.", "The formation energy is relative to double hcp La, hcp Y (ferromagnetic in r²SCAN, unlike the real metal; the moments lower that metal by about 40 meV per Y atom) and diamond Ge.", "r²SCAN can give a metal moments that are too large, or that the real one lacks, and can choose the wrong order."], "structure": {"cell": {"a": 12.872, "b": 4.457, "c": 11.248, "beta": 118.38}, "sites": [["La", "4i", 0.0196, 0, 0.1875], ["La", "4i", 0.1766, 0, 0.5961], ["Y", "4i", 0.2789, 0, 0.1305], ["Ge", "4i", 0.3838, 0, 0.9428], ["Ge", "4i", 0.4896, 0, 0.6113]], "relaxed_in": "r²SCAN", "before_relaxation": {"source": "a calculated one from the Alexandria database", "space_group": "C2/m", "cell": {"a": 12.781, "b": 4.494, "c": 11.066, "beta": 116.92}, "sites": [["La", "4i", 0.0151, 0, 0.1873], ["La", "4i", 0.1782, 0, 0.589], ["Y", "4i", 0.2754, 0, 0.1337], ["Ge", "4i", 0.3838, 0, 0.9418], ["Ge", "4i", 0.49, 0, 0.6112]]}}, "values": {"formation_energy_eV_per_atom": -0.839, "energy_above_hull_meV_per_atom": 96, "cohesive_energy_eV_per_atom": 4.79, "band_gap_eV": 0.0, "states_at_fermi_level_per_eV_per_atom": 0.4, "unenhanced_sommerfeld_coefficient_mJ_per_K2_per_mol_of_atoms": 0.93, "density_g_per_cm3": 5.99, "volume_Å3_per_atom": 28.39, "magnetic_order": "antiferromagnetic", "kind_of_order_is_decided_in_this_method": true, "net_moment_μB_per_formula_unit": 0.0, "dimensions_of_bonding": 3, "is_polar": false, "nearest_neighbours_Å": {"Ge–Ge": 2.64, "Y–Ge": 2.9, "La–Ge": 3.2}, "neighbours": {"La1": "6 Ge (4 at 3.22 and 2 at 3.32 Å), 4 Y (2 at 3.62, 1 at 3.69 and 1 at 3.81 Å) and 5 La at 4.00 to 4.26 Å", "La2": "6 Ge (5 at 3.20 to 3.53 and 1 at 3.95 Å), 2 Y at 3.62 Å and 7 La at 4.00 to 4.26 Å", "Y": "4 Ge (2 at 2.90, 1 at 3.00 and 1 at 3.01 Å), 2 Y at 3.47 Å and 6 La (4 at 3.62, 1 at 3.69 and 1 at 3.81 Å)", "Ge1": "1 Ge at 2.64 Å, 3 Y (2 at 2.90 and 1 at 3.00 Å) and 5 La (2 at 3.22, 2 at 3.32 and 1 at 3.53 Å)", "Ge2": "1 Ge at 2.64 Å, 1 Y at 3.01 Å and 7 La (6 at 3.20 to 3.34 and 1 at 3.95 Å)"}, "lowest_mixture_of_other_formulas": [{"formula": "La4Ge3", "space_group": "I-43d", "share_of_atoms": 0.591, "formation_energy_eV_per_atom": -0.974, "structure_is_by_analogy": true}, {"formula": "Y5Ge3", "space_group": "P6_3/mcm", "share_of_atoms": 0.32, "formation_energy_eV_per_atom": -0.927, "structure_is_from": "the Materials Project"}, {"formula": "La7Ge3", "space_group": "P6_3mc", "share_of_atoms": 0.089, "formation_energy_eV_per_atom": -0.696, "structure_is_from": "Alexandria"}], "energy_above_that_mixture_meV_per_atom": 96}, "notes_on_the_results": {"notes": ["Another structure of this formula, one from Alexandria in space group P4/mbm, lies 57 meV per atom below the crystal. That structure has a formation energy of −0.895 eV per atom and 28.1 Å³ per atom, and is listed with 10 atoms in its primitive cell. On its own mesh of k-points, that structure's gap is zero in r²SCAN."]}, "run_times": {"relaxation_and_ground_state": ["The learned potential PET-MAD, first guess at the structure, which DFT may not use (10 atoms): 8 s on 4 vCPUs (AMD EPYC).", "r²SCAN single point, 2 runs (10 atoms): 13 s (120 k-points, light settings) and 25 s (36 k-points, spin-polarised) on 4 vCPUs (Intel Xeon).", "r²SCAN single point, 18 runs (spin-polarised): from 16 s (10 atoms, 162 k-points, light settings) to 4.0 min (20 atoms, 72 k-points, light settings) on 16 vCPUs, summing to 22 min.", "r²SCAN relaxation, 2 runs (spin-polarised): 84 s (10 atoms, 144 k-points, 6 steps) and 95 s (20 atoms, 80 k-points, 5 steps) on 16 vCPUs (Intel Xeon).", "r²SCAN single point with band energies (20 atoms, 192 k-points, bands at 146 k-points, spin-polarised): 3.2 min on 16 vCPUs (Intel Xeon).", "Together these used 7.6 vCPU-hours."]}}